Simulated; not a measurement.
{"formula": "Li5Mn2Fe3O10", "space_group": "P-1", "property": "altermagnetism and spin splitting", "method": {"name": "r²SCAN+U (U = 1.7 eV on Mn and 2.5 eV on Fe)", "program": "dft", "known_error": "Its classing of a given order agreed with a second analysis for all 137 antiferromagnets in our tests, so it is as sure as the calculated order and structure."}, "notes": ["The remaining notes are on the crystal's structure and ground state.", "In our tests on oxides, the gap in r²SCAN with a U missed measured ones by 0.5 eV on average, and was about as often too wide as too narrow.", "r²SCAN+U can choose the wrong magnetic order, or give one to a crystal that really has none."], "structure": {"cell": {"a": 5.042, "b": 5.233, "c": 7.746, "alpha": 105.82, "beta": 102.81, "gamma": 102.14}, "sites": [["Li", "1a", 0, 0, 0], ["Li", "2i", 0.1233, 0.2239, 0.7381], ["Li", "2i", 0.291, 0.5748, 0.0821], ["Mn", "2i", 0.4059, 0.8044, 0.8139], ["Fe", "1f", 0.5, 0, 0.5], ["Fe", "2i", 0.1908, 0.3899, 0.3879], ["O", "2i", 0.0603, 0.5971, 0.8371], ["O", "2i", 0.1707, 0.7806, 0.5624], ["O", "2i", 0.262, 0.0311, 0.2633], ["O", "2i", 0.3654, 0.1997, 0.9642], ["O", "2i", 0.4543, 0.3739, 0.6324]], "relaxed_in": "r²SCAN+U (U = 1.7 eV on Mn and 2.5 eV on Fe)", "starting_structure": "a calculated one from the Materials Project"}, "values": {"is_altermagnet": false, "largest_spin_moment_within_a_sphere_μB": 3.97}, "ground_state": {"method": "r²SCAN+U", "program": "dft", "energy_above_hull_meV_per_atom": 40, "magnetic_order": "antiferromagnetic"}, "notes_on_the_results": {"notes": ["In the calculated order, spins are opposed in all of the Mn–Mn pairs at 2.86 Å and in all of the Fe2–Mn pairs at 2.88 Å. An element's sites are numbered as they come in the structure. The real crystal's pattern can be another.", "It isn't an altermagnet, since a translation takes one spin's atoms to the other's, which makes the two spins' bands the same at every k-point. None of the orders that were searched is one."]}}